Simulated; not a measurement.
{"formula": "LaBi2O4F", "space_group": "P4/mmm", "property": "infrared spectrum", "method": {"name": "r²SCAN, from the harmonic vibrations at Γ and the Born charges", "program": "dft", "known_error": "In our tests of r²SCAN on 200 measured infrared and Raman lines of 41 crystals, half of the frequencies were within 1.6% and nine in ten within 7%, soft ones worst, but no intensity was compared with a measurement."}, "notes": ["By symmetry, the optical modes are 2A1g + B1g + 3Eg, seen in Raman spectra alone; 3A2u + 4Eu, seen in infrared spectra alone; and B2u, seen in neither.", "Only a few kinds of bond are examined in naming a mode's motion, so it may also stretch others.", "The lines are at their harmonic, transverse frequencies, and a negative one is imaginary. Stability away from Γ wasn't calculated. Intensities are areas, averaged over directions and for a mole of the formula as it's written. A relative one has the largest as 100, and is null where symmetry forbids the line. Brackets give the direction of the field that is absorbed. Only the main shares of the kinetic energy are given.", "The values leave out spin–orbit coupling.", "The remaining notes are on the crystal's structure and ground state.", "The gap in r²SCAN is typically 20 to 30% too narrow, by our tests.", "With spin–orbit coupling a gap in r²SCAN is usually too narrow, so it needn't be nearer the real one than the gap without."], "caution": "Some of these results are doubtful; see the notes after them.", "values": {"infrared_active_lines": 7, "strongest_line_cm-1": null, "as_calculated_for_the_unstable_structure": {"strongest_line_cm-1": 275, "its_intensity_km_per_mol": 4239, "total_intensity_km_per_mol": 6862, "highest_polar_longitudinal_frequency_cm-1": 539, "lines": [{"frequency_cm-1": -107, "symmetry": "Eu (⊥ c)", "relative_intensity": 18, "raman_active": false, "kinetic_energy": "F 92%"}, {"frequency_cm-1": 41, "symmetry": "Eg", "relative_intensity": null, "raman_active": true, "kinetic_energy": "Bi 96%"}, {"frequency_cm-1": 76, "symmetry": "A2u (∥ c)", "relative_intensity": 9, "raman_active": false, "kinetic_energy": "F 89%"}, {"frequency_cm-1": 111, "symmetry": "Eu (⊥ c)", "relative_intensity": 0, "raman_active": false, "kinetic_energy": "La 69%, Bi 25%"}, {"frequency_cm-1": 129, "symmetry": "A1g", "relative_intensity": null, "raman_active": true, "kinetic_energy": "Bi 95%"}, {"frequency_cm-1": 211, "symmetry": "A2u (∥ c)", "relative_intensity": 0, "raman_active": false, "kinetic_energy": "La 65%, Bi 30%"}, {"frequency_cm-1": 274, "symmetry": "Eg", "relative_intensity": null, "raman_active": true, "kinetic_energy": "O 97%", "motion": "stretches Bi–O"}, {"frequency_cm-1": 275, "symmetry": "Eu (⊥ c)", "relative_intensity": 100, "raman_active": false, "kinetic_energy": "O 87%", "motion": "stretches Bi–O"}, {"frequency_cm-1": 316, "symmetry": "B2u", "relative_intensity": null, "raman_active": false, "kinetic_energy": "O 100%"}, {"frequency_cm-1": 381, "symmetry": "B1g", "relative_intensity": null, "raman_active": true, "kinetic_energy": "O 100%"}, {"frequency_cm-1": 437, "symmetry": "A2u (∥ c)", "relative_intensity": 26, "raman_active": false, "kinetic_energy": "O 87%"}, {"frequency_cm-1": 441, "symmetry": "Eu (⊥ c)", "relative_intensity": 9, "raman_active": false, "kinetic_energy": "O 99%", "motion": "stretches Bi–O"}, {"frequency_cm-1": 448, "symmetry": "Eg", "relative_intensity": null, "raman_active": true, "kinetic_energy": "O 100%", "motion": "stretches Bi–O"}, {"frequency_cm-1": 532, "symmetry": "A1g", "relative_intensity": null, "raman_active": true, "kinetic_energy": "O 95%"}]}}, "structure": {"cell": {"a": 3.895, "c": 8.767}, "sites": [["La", "1a", 0, 0, 0], ["Bi", "2h", 0.5, 0.5, 0.2995], ["O", "4i", 0, 0.5, 0.1755], ["F", "1b", 0, 0, 0.5]], "relaxed_in": "r²SCAN", "starting_structure": "a calculated one from the Open Quantum Materials Database"}, "ground_state": {"method": "r²SCAN", "program": "dft", "energy_above_hull_meV_per_atom": 89, "magnetic_order": "none"}, "notes_on_the_results": {"notes": ["No line or strength counts as a value, since the structure is unstable.", "The Born charges, as means over directions and each element's atoms, are 4.27 for La, 4.02 for Bi, −2.65 for O and −1.71 for F. A line's dipole needn't follow from the mean Born charges, since their principal values run from 2.41 to 4.83 for Bi and from −3.68 to −2.11 for O.", "An imaginary frequency means that in r²SCAN the crystal would distort along that vibration. Moving the atoms along the vibration at 107i cm⁻¹ would lower the space group to Amm2 or Pmm2, or further, depending on how its components are combined."]}, "run_times": {"this_property": ["r²SCAN DFPT Γ-point phonons, permittivity and Born charges with their ground state (8 atoms, 100 k-points, further k-points of its own for the field's response): 31 s on 16 vCPUs (Intel Xeon)."]}}